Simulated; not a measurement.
{"material": "amorphous Zr₆₀La₄₀ oxide", "family": "amorphous high-κ oxides", "design": {"base": "Zr", "second": "La", "second_percent": 40, "third": null, "third_percent": 0, "fourth": null, "fourth_percent": 0, "nitrogen": 0}, "nominal_atomic_percent": {"La": 14.29, "O": 64.29, "Zr": 21.43}, "method": "The learned potential PET-MAD-S 1.6 cooled 6 melts of about 98 atoms (starting temperature 3800 to 4400 K) at 84 to 270 K/ps, with its pressure corrected to DFT's, to 45% of their starting temperature, and then to 300 K in a few ps. r²SCAN+rVV10 then relaxed each glass's atoms and volume at 0 K. Springs kept the hot anions from pairing. So fast a quench leaves more disorder than a real glass has, and the composition may really crystallise or unmix. VASP then calculated the cells in r²SCAN+rVV10 at one k-point, without spin. A cell counts as relaxed if no force is over 0.15 eV/Å. A learned potential proposes how the ions follow a strain or a field, and directions in which it slides are pinned. That can leave one cell's modulus a fifth too high. The moduli are Voigt's averages, an upper bound. Neighbours are counted within 1.32 times the cation's usual distance to its three nearest anions, and their means are over the cations. The mean bond length averages each kind of bond's median. The formation energy is from the elements' crystals and molecules, whose runs had their own cutoff and k-meshes, with no correction. The electrons' responses are plain r²SCAN's. The spectrum is of independent electrons on a finer mesh, with the empty bands raised by HSE06's shift. Tauc's line is fitted where α is 30,000 to 200,000 per cm, and no gap is given where it ends well below the cells' lowest transitions. The index is at 633 nm, from ε∞ in a finite field, with that spectrum's dispersion.", "check_against_measurements": {"summary": "Against measurements on dense films and bulk glasses of oxides and oxynitrides, this method's mean error, and its root-mean-square error in a change, were: density 1% low and 5% (45 cases); Young's modulus 18% low and 21% (29 cases); index 1% high and 3% (34 cases); dielectric constant κ 3% low and 37% (76 cases); Tauc gap 13% low and 23% (31 cases, and 1 with no value). Over amorphous materials of all sorts, they were 1% high and 2% for 50 bond lengths, and 1% high and 13% for 53 coordination numbers. No formation energy or thermal conductivity was compared.", "properties": {"density": {"bar": "met", "least_change_taken_as_resolved": "12%"}, "Young's modulus": {"bar": "missed, with an error in a change of 21% (23% among films), against a bar of 11% and 64% for predicting no change", "least_change_taken_as_resolved": "26%"}, "refractive index": {"bar": "missed, with an error in a change of 4.1% among films, against a bar of 3.5% and 19% for predicting no change", "least_change_taken_as_resolved": "7%"}, "dielectric constant κ": {"bar": "missed, with an error in a change of 37% (45% among films), against a bar of 15% and 90% for predicting no change", "least_change_taken_as_resolved": "57%"}, "Tauc gap": {"bar": "missed, with an error in a change of 23%, against a bar of 9% and 39% for predicting no change", "least_change_taken_as_resolved": "26%"}, "mean bond length": {"bar": "missed, with an error in a change of 2.7% among films, against a bar of 2% and 22% for predicting no change", "least_change_taken_as_resolved": "4%"}, "mean coordination number": {"bar": "missed, with an error in a change of 13% (15% among films), against a bar of 10% and 69% for predicting no change", "least_change_taken_as_resolved": "17%"}}}, "known_limit": "In the comparison with measurements, five of nine films with much La or Zr had a calculated κ of 1.6 to 1.8 times the measured one, though two of LaLuO₃ had a third too little. So a rise in κ that comes from adding either may not be real.", "density_g_per_cm3": {"mean": 5.763, "standard_error": 0.036, "cells": 6}, "youngs_modulus_gpa": {"mean": 105.705, "standard_error": 4.177, "cells": 6}, "refractive_index": {"mean": 2.115, "standard_error": 0.006, "cells": 4}, "static_dielectric_constant": {"mean": 24.81, "standard_error": 0.841, "cells": 4}, "tauc_gap_ev": {"mean": 5.212, "standard_error": 0.023, "cells": 4}, "mean_coordination": {"mean": 6.49, "standard_error": 0.037, "cells": 6}, "mean_bond_length_angstrom": {"mean": 2.283, "standard_error": 0.003, "cells": 6}, "formation_energy_ev_per_atom": {"mean": -3.71, "standard_error": 0.008, "cells": 6}, "reuss_lower_bound_on_youngs_modulus_gpa": 90.453, "neighbours": {"La": {"O": {"number": 7.179, "median_distance_angstrom": 2.497}}, "O": {"La": {"number": 1.595, "median_distance_angstrom": 2.497}, "Zr": {"number": 2.011, "median_distance_angstrom": 2.113}}, "Zr": {"O": {"number": 6.032, "median_distance_angstrom": 2.113}}}, "spectrum": {"note": "Near and below the gap it includes the defect states that so fast a quench leaves.", "photon_energy_ev": [4.2, 4.7, 5.2, 5.7, 6.2, 6.7, 7.2, 7.7, 8.2], "epsilon_2": [0.0, 0.0, 0.015, 0.468, 1.797, 3.793, 5.295, 5.501, 5.342]}, "notes_on_the_results": {"remarks": ["2 of the 6 melts showed Bragg peaks at first, and ended amorphous only when cooled again, faster.", "HSE06's highest filled and lowest empty levels at Γ, which may be a defect's, lie 5.31, 5.32, 4.98, 5.15 eV apart in the cells. It puts the six levels on each side of the gap 1.11 eV further apart, on average, than r²SCAN does.", "Tauc's line is fitted to the cells' mean r²SCAN spectrum of independent electrons, raised by that much, where α is 30,000 to 200,000 cm⁻¹. α first reaches 10,000 cm⁻¹ at 5.40 eV and 100,000 cm⁻¹ at 5.95 eV.", "The cells' own indices are 2.122, 2.096, 2.124, 2.116, and those cells' mean density is 5.730 g/cm³."]}, "run_times": ["melt and quench on the learned potential PET-MAD-S 1.6, 6 runs (98 atoms): 3,520 to 15,128 s each on 4 vCPUs (AMD EPYC, Intel Xeon).", "r²SCAN+rVV10 relaxation in VASP, 6 runs (98 atoms): 391 to 1,159 s each on 16 vCPUs (AMD EPYC, Intel Xeon).", "r²SCAN response to a field in VASP, 4 runs (98 atoms): 1,867 to 3,916 s each on 16 vCPUs (AMD EPYC, Intel Xeon).", "r²SCAN+rVV10 force constants in VASP, 4 runs (98 atoms): 800 to 982 s each on 16 vCPUs (AMD EPYC, Intel Xeon).", "r²SCAN+rVV10 elastic constants in VASP, 6 runs (98 atoms): 1,398 to 2,228 s each on 16 vCPUs (AMD EPYC).", "HSE06 levels in VASP, 4 runs (98 atoms): 412 to 696 s each on 16 vCPUs (AMD EPYC, Intel Xeon).", "r²SCAN optical spectrum in VASP, 4 runs (98 atoms): 985 to 1,517 s each on 16 vCPUs (AMD EPYC, Intel Xeon).", "r²SCAN response to a field in VASP (again, by damped steps, as the Born charges had missed their sum rule) (98 atoms): 6,436 s on 16 vCPUs (AMD EPYC)."]}